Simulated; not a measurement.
{"material": "EuSi₂ on 6H-SiC(000-1)", "family": "contacts to silicon carbide", "design": {"semiconductor": "6H-SiC", "face": "(000-1)", "contact": "EuSi2"}, "name": "EuSi₂ on 6H-SiC(000-1)", "semiconductor": "6H-SiC", "semiconductor_face": "(000-1)", "contact": "EuSi2", "contact_structure": "ThSi₂ type", "contact_space_group": "I4_1/amd", "spin": "collinear, started from parallel moments", "terminating_element": null, "segregated_element": null, "method": "Periodic cells of alternating semiconductor and contact, each with two interfaces and its own orientation of the contact, which takes the strain. The learned potential PET-MAD chose each cell's endings and arrangement. Our DFT code then relaxed all but the semiconductor's middle in r²SCAN (PAW, 480 eV). A barrier joins r²SCAN's Fermi level to the bulk's HSE06 band edges through the electrostatic potential in that middle, with spin–orbit coupling in the valence edge. It is the named face's, and the interface energy is the mean of that face's and the opposite one's. The interface energy is against the bulk semiconductor and the strained contact, whose strain energy is r²SCAN's, at the chemical potentials given, which are in the middle of any range that is left free, and against the pure element for any added atoms. What any stress in that crystal adds to their difference is taken out. The comparison with measurements doesn't test that strain energy. The interface energy with no reservoir has each cell at the potentials that favour it least, of those that the two crystals allow. A relaxation has settled once its forces are under 0.12 eV/Å and the next step promises under 0.03 eV, or once they are under 0.35 eV/Å and two steps have gained under 0.03 eV.", "check_against_measurements": {"summary": "This method failed its comparison with measurements on such contacts. Against 8 published barriers of cleanly laid or reacted contacts on bare 6H-SiC, it was 0.39 eV off (root mean square), and 0.18 eV too high on average. Seven more, on oxygen-covered 3C-SiC, were 0.71 eV too low. Over all 15, the difference between two contacts was 0.51 eV off, which is worse than the 0.41 eV of predicting none, and had the right sign in only 12 of 23 pairs that differ by 0.2 eV or more. Most compounds, and interface energies, are unchecked. The calculated gaps are 0.11 to 0.14 eV under the measured ones in Hara's thesis (Kyoto University). So these values are this method's, and aren't known to be a real contact's.", "properties": {}}, "notes": ["with one cell, the barrier is that of the arrangement found, and another search could give a different one", "on this polar face the barrier is rough, as the potential's slope in the semiconductor's middle is followed in a straight line to the face", "every interface is clean and at 0 K; the search lets the outer 3 to 4 Å of each crystal mix, which for a reactive metal can take up most or all of the contact, as that may be only 11 Å thick", "the search is short and can miss the lowest arrangement, and the barriers have no image lowering or band bending", "the k-mesh is shifted to leave out the zone's centre, so states at a band's very edge aren't sampled; a negative barrier means that the Fermi level lies in the band, and its size is rough", "VASP supplied the band edges' small steps from the k-mesh to the true extrema, and the spin–orbit shift", "the learned potential was given Sr in place of Eu", "the search could add or remove outer atoms, so the element that meets the contact needn't be the one that usually ends this face"], "electron_barrier_eV": 1.63, "hole_barrier_eV": 1.28, "hse06_band_gap_eV": 2.91, "interface_energy_J_per_m2": 2.12, "interface_energy_with_no_reservoir_J_per_m2": 2.24, "values_are": "means over the cells", "cells_without_a_result": 0, "barrier_standard_error_eV": 0.27, "barrier_standard_error_is": "from the 0.27 eV by which such a contact's cells usually scatter", "chemical_potentials_against_the_elements_eV": {"Si": -0.36, "C": -0.36, "Eu": -1.05}, "cells": [{"contact_face": "(103)", "contact_strains_percent": [-2.2, -5.6], "area_angstrom2": 73.8, "formula": "C72Eu20Si115", "electron_barrier_eV": 1.63, "hole_barrier_eV": 1.28, "interface_energy_J_per_m2": 2.12, "rough_electron_barrier_at_the_opposite_face_eV": 0.96, "k_mesh": [4, 4, 1], "largest_force_eV_per_angstrom": 0.042, "relaxation_settled": true, "thickest_mixed_layer_angstrom": 0.0, "contact_atoms": 55, "contact_atoms_over_3.6_angstrom_from_the_semiconductors": 41, "structure_from_the_learned_potential": {"lattice_angstrom": [[6.153, 5.329, 0.0], [-4.615, 7.993, 0.0], [1.171, -3.934, 39.633]], "species": ["Si", "Si", "Si", "Si", "Si", "Eu", "Eu", "Eu", "Eu", "Si", "Si", "Si", "Si", "Si", "Si", "Si", "Si", "Si", "Si", "Si", "Si", "C", "C", "C", "C", "C", "C", "C", "C", "C", "Si", "Si", "Si", "Si", "Si", "Si", "Si", "Si", "Si", "C", "C", "C", "C", "C", "C", "C", "C", "C", "Si", "Si", "Si", "Si", "Si", "Si", "Si", "Si", "Si", "C", "C", "C", "C", "C", "C", "C", "C", "C", "Si", "Si", "Si", "Si", "Si", "Si", "Si", "Si", "Si", "C", "C", "C", "C", "C", "C", "C", "C", "C", "Si", "Si", "Si", "Si", "Si", "Si", "Si", "Si", "Si", "C", "C", "C", "C", "C", "C", "C", "C", "C", "Si", "Si", "Si", "Si", "Si", "Si", "Si", "Si", "Si", "C", "C", "C", "C", "C", "C", "C", "C", "C", "Si", "Si", "Si", "Si", "Si", "Si", "Si", "Si", "Si", "C", "C", "C", "C", "C", "C", "C", "C", "C", "Si", "Si", "Si", "Si", "Si", "Si", "Si", "Si", "Si", "C", "C", "C", "C", "C", "C", "C", "C", "C", "Si", "Si", "Si", "Si", "Si", "Si", "Si", "Si", "Eu", "Si", "Si", "Eu", "Eu", "Si", "Eu", "Si", "Si", "Si", "Si", "Eu", "Eu", "Si", "Si", "Si", "Si", "Eu", "Eu", "Si", "Si", "Si", "Si", "Eu", "Eu", "Si", "Si", "Si", "Si", "Eu", "Eu", "Si", "Si", "Si", "Si", "Eu", "Eu", "Si", "Si", "Si", "Si", "Eu", "Eu"], "cartesian_positions_angstrom": [[0.283, 7.465, -15.804], [3.374, 10.097, -15.69], [1.738, 5.886, -15.004], [-1.292, 3.179, -14.904], [2.188, 11.419, -14.047], [1.634, 2.956, -13.679], [4.583, 5.701, -13.574], [-0.812, 5.721, -13.259], [2.238, 8.38, -13.224], [-3.241, 7.857, -12.644], [0.46, 10.741, -12.457], [-0.989, 8.727, -12.415], [3.076, 7.077, -10.504], [1.512, 4.437, -10.508], [-1.556, 4.427, -10.463], [0.032, 1.764, -10.416], [4.636, 4.353, -10.377], [-3.084, 7.147, -10.354], [-0.014, 7.197, -10.33], [1.482, 9.826, -10.307], [-1.531, 9.711, -10.286], [4.629, 6.174, -9.863], [3.046, 8.88, -9.836], [1.526, 6.22, -9.826], [-1.54, 6.239, -9.807], [3.064, 3.533, -9.806], [-0.012, 3.542, -9.807], [1.566, 11.572, -9.69], [-3.086, 8.89, -9.69], [0.017, 8.908, -9.613], [1.534, 6.22, -7.912], [4.62, 6.207, -7.917], [3.068, 8.876, -7.909], [-0.001, 3.551, -7.907], [3.072, 3.555, -7.883], [-1.534, 6.221, -7.882], [1.547, 11.558, -7.816], [-3.081, 8.889, -7.82], [0.008, 8.888, -7.77], [4.61, 7.987, -7.302], [3.075, 5.334, -7.292], [0.0, 5.327, -7.278], [-3.065, 5.321, -7.258], [1.536, 2.679, -7.248], [1.553, 7.982, -7.242], [6.146, 5.34, -7.232], [-1.542, 7.988, -7.221], [-0.002, 10.678, -7.222], [3.084, 10.652, -5.352], [-1.541, 7.988, -5.332], [-0.002, 10.668, -5.332], [4.615, 7.992, -5.375], [0.002, 5.328, -5.365], [1.549, 7.987, -5.346], [-0.006, 0.007, -5.339], [1.538, 2.673, -5.35], [3.077, 5.333, -5.37], [1.544, 11.548, -4.72], [-3.078, 8.887, -4.718], [3.074, 3.561, -4.72], [3.083, 8.878, -4.725], [-1.535, 6.212, -4.72], [0.004, 8.881, -4.721], [4.609, 6.221, -4.726], [-0.004, 3.553, -4.731], [1.539, 6.212, -4.727], [1.538, 11.546, -2.831], [-3.077, 8.882, -2.831], [3.077, 3.553, -2.831], [3.077, 8.882, -2.831], [-1.538, 6.217, -2.831], [0.0, 8.882, -2.831], [4.615, 6.217, -2.831], [0.0, 3.553, -2.831], [1.538, 6.217, -2.831], [4.615, 4.441, -2.204], [0.0, 1.776, -2.204], [1.538, 4.441, -2.204], [1.538, 9.77, -2.204], [-3.077, 7.105, -2.204], [-1.538, 9.77, -2.204], [3.077, 7.105, -2.204], [-1.538, 4.441, -2.204], [0.0, 7.105, -2.204], [4.615, 4.441, -0.317], [0.0, 1.776, -0.317], [1.538, 4.441, -0.317], [1.538, 9.77, -0.317], [-3.077, 7.105, -0.317], [-1.538, 9.77, -0.317], [3.077, 7.105, -0.317], [-1.538, 4.441, -0.317], [0.0, 7.105, -0.317], [3.077, 10.658, 0.307], [-1.538, 7.993, 0.307], [0.0, 10.658, 0.307], [4.615, 7.993, 0.307], [0.0, 5.329, 0.307], [1.538, 7.993, 0.307], [0.0, 0.0, 0.307], [1.538, 2.664, 0.307], [3.077, 5.329, 0.307], [3.077, 10.658, 2.2], [-1.538, 7.993, 2.2], [0.0, 10.658, 2.2], [4.615, 7.993, 2.2], [0.0, 5.329, 2.2], [1.538, 7.993, 2.2], [0.0, 0.0, 2.2], [1.538, 2.664, 2.2], [3.077, 5.329, 2.2], [4.615, 4.441, 2.831], [0.0, 1.776, 2.831], [1.538, 4.441, 2.831], [1.538, 9.77, 2.831], [-3.077, 7.105, 2.831], [-1.538, 9.77, 2.831], [3.077, 7.105, 2.831], [-1.538, 4.441, 2.831], [0.0, 7.105, 2.831], [4.624, 4.446, 4.732], [-0.01, 1.761, 4.728], [1.541, 4.44, 4.705], [1.547, 9.775, 4.717], [-3.081, 7.105, 4.725], [-1.549, 9.765, 4.708], [3.088, 7.101, 4.729], [-1.541, 4.447, 4.722], [-0.005, 7.093, 4.719], [1.548, 11.542, 5.354], [-3.079, 8.876, 5.348], [3.076, 3.552, 5.322], [3.087, 8.882, 5.364], [-1.55, 6.218, 5.39], [0.001, 8.874, 5.3], [4.605, 6.217, 5.402], [-0.002, 3.552, 5.318], [1.544, 6.213, 5.34], [0.007, 8.891, 7.155], [0.003, 3.546, 7.183], [1.553, 6.202, 7.223], [3.107, 8.874, 7.257], [3.073, 3.541, 7.197], [-3.138, 8.846, 7.258], [-1.559, 6.222, 7.31], [1.539, 11.596, 7.27], [4.646, 6.184, 7.36], [0.007, 5.333, 7.804], [-0.002, 10.654, 7.768], [1.537, 7.981, 7.803], [1.538, 2.654, 7.791], [-1.52, 8.029, 7.852], [6.156, 5.316, 7.921], [3.041, 5.282, 7.911], [-1.497, 2.689, 7.918], [3.057, 10.633, 7.948], [0.141, 5.119, 9.634], [1.395, 8.271, 9.634], [-1.332, 8.519, 9.644], [0.111, 10.506, 9.648], [1.446, 2.73, 9.662], [-1.099, 2.968, 9.803], [2.716, 4.933, 9.803], [2.615, 10.312, 9.796], [5.884, 5.259, 10.755], [-0.093, 7.073, 11.058], [-2.796, 5.688, 11.927], [-1.711, 9.854, 12.276], [3.115, 7.586, 12.312], [1.274, 10.209, 12.671], [0.273, 4.548, 12.686], [3.474, 4.689, 13.663], [0.036, 1.596, 13.751], [0.208, 11.076, 14.58], [-2.948, 8.264, 14.684], [3.199, 10.67, 15.134], [0.09, 8.044, 15.057], [2.152, 5.818, 15.162], [-0.959, 3.061, 15.228], [3.102, 7.727, 16.126], [0.051, 5.069, 16.031], [2.129, 2.878, 16.276], [5.179, 5.536, 16.419], [0.544, 10.543, 16.954], [-2.558, 7.896, 16.975], [2.0, 8.936, 17.683], [-1.054, 6.281, 17.624], [-1.059, 3.291, 18.703], [1.993, 5.949, 18.709], [4.207, 3.563, 18.826], [1.142, 0.873, 18.896], [5.11, 5.592, 19.673], [2.022, 2.953, 19.592], [-0.395, 8.522, 19.741], [2.702, 11.195, 19.731], [2.699, 8.197, 20.774], [-0.376, 5.518, 20.799], [4.175, 6.625, 21.536], [1.109, 3.919, 21.509], [1.049, 0.951, 22.176], [4.12, 3.638, 22.17], [1.544, 9.436, 22.266], [-1.503, 6.742, 22.35], [2.549, 11.329, 23.219], [-0.474, 8.648, 23.256], [1.534, 6.467, 23.296], [-1.542, 3.815, 23.321]]}, "structure_relaxed_in_r2scan": {"lattice_angstrom": [[6.153, 5.329, 0.0], [-4.615, 7.993, 0.0], [0.942, -3.786, 38.366]], "species": ["Si", "Si", "Si", "Si", "Si", "Eu", "Eu", "Eu", "Eu", "Si", "Si", "Si", "Si", "Si", "Si", "Si", "Si", "Si", "Si", "Si", "Si", "C", "C", "C", "C", "C", "C", "C", "C", "C", "Si", "Si", "Si", "Si", "Si", "Si", "Si", "Si", "Si", "C", "C", "C", "C", "C", "C", "C", "C", "C", "Si", "Si", "Si", "Si", "Si", "Si", "Si", "Si", "Si", "C", "C", "C", "C", "C", "C", "C", "C", "C", "Si", "Si", "Si", "Si", "Si", "Si", "Si", "Si", "Si", "C", "C", "C", "C", "C", "C", "C", "C", "C", "Si", "Si", "Si", "Si", "Si", "Si", "Si", "Si", "Si", "C", "C", "C", "C", "C", "C", "C", "C", "C", "Si", "Si", "Si", "Si", "Si", "Si", "Si", "Si", "Si", "C", "C", "C", "C", "C", "C", "C", "C", "C", "Si", "Si", "Si", "Si", "Si", "Si", "Si", "Si", "Si", "C", "C", "C", "C", "C", "C", "C", "C", "C", "Si", "Si", "Si", "Si", "Si", "Si", "Si", "Si", "Si", "C", "C", "C", "C", "C", "C", "C", "C", "C", "Si", "Si", "Si", "Si", "Si", "Si", "Si", "Si", "Eu", "Si", "Si", "Eu", "Eu", "Si", "Eu", "Si", "Si", "Si", "Si", "Eu", "Eu", "Si", "Si", "Si", "Si", "Eu", "Eu", "Si", "Si", "Si", "Si", "Eu", "Eu", "Si", "Si", "Si", "Si", "Eu", "Eu", "Si", "Si", "Si", "Si", "Eu", "Eu", "Si", "Si", "Si", "Si", "Eu", "Eu"], "cartesian_positions_angstrom": [[0.14, 7.692, -15.284], [3.306, 10.289, -15.319], [1.647, 6.093, -14.51], [-1.36, 3.374, -14.462], [2.152, 11.558, -13.806], [1.538, 3.159, -13.483], [4.566, 5.869, -13.408], [-0.954, 5.961, -12.929], [2.224, 8.587, -12.882], [-3.273, 8.086, -12.597], [0.3, 10.913, -12.478], [-1.033, 8.955, -12.565], [3.093, 7.035, -10.532], [1.5, 4.414, -10.563], [-1.565, 4.39, -10.496], [0.05, 1.754, -10.387], [4.617, 4.338, -10.37], [-3.082, 7.17, -10.361], [0.04, 7.185, -10.326], [1.468, 9.834, -10.296], [-1.535, 9.738, -10.311], [4.644, 6.157, -9.856], [3.027, 8.859, -9.853], [1.544, 6.196, -9.81], [-1.524, 6.231, -9.854], [3.055, 3.536, -9.762], [-0.028, 3.521, -9.787], [1.572, 11.577, -9.697], [-3.066, 8.893, -9.664], [0.002, 8.909, -9.633], [1.543, 6.207, -7.912], [4.624, 6.195, -7.909], [3.059, 8.865, -7.922], [-0.006, 3.538, -7.906], [3.068, 3.548, -7.874], [-1.525, 6.213, -7.905], [1.553, 11.556, -7.822], [-3.073, 8.889, -7.809], [0.006, 8.884, -7.787], [4.603, 7.977, -7.295], [3.081, 5.327, -7.273], [0.002, 5.32, -7.28], [-3.06, 5.315, -7.269], [1.535, 2.673, -7.23], [1.546, 7.977, -7.242], [6.153, 5.334, -7.222], [-1.537, 7.979, -7.223], [0.003, 10.67, -7.22], [3.087, 10.649, -5.359], [-1.538, 7.983, -5.336], [0.0, 10.662, -5.335], [4.611, 7.987, -5.374], [0.001, 5.325, -5.369], [1.547, 7.984, -5.351], [-0.003, 0.002, -5.337], [1.537, 2.67, -5.345], [3.078, 5.329, -5.363], [1.547, 11.543, -4.72], [-3.075, 8.883, -4.716], [3.076, 3.556, -4.718], [3.081, 8.877, -4.727], [-1.534, 6.209, -4.721], [0.004, 8.878, -4.72], [4.612, 6.218, -4.724], [-0.007, 3.55, -4.731], [1.538, 6.21, -4.727], [1.538, 11.546, -2.831], [-3.077, 8.882, -2.831], [3.077, 3.553, -2.831], [3.077, 8.882, -2.831], [-1.538, 6.217, -2.831], [0.0, 8.882, -2.831], [4.615, 6.217, -2.831], [0.0, 3.553, -2.831], [1.538, 6.217, -2.831], [4.615, 4.441, -2.204], [0.0, 1.776, -2.204], [1.538, 4.441, -2.204], [1.538, 9.77, -2.204], [-3.077, 7.105, -2.204], [-1.538, 9.77, -2.204], [3.077, 7.105, -2.204], [-1.538, 4.441, -2.204], [0.0, 7.105, -2.204], [4.615, 4.441, -0.317], [0.0, 1.776, -0.317], [1.538, 4.441, -0.317], [1.538, 9.77, -0.317], [-3.077, 7.105, -0.317], [-1.538, 9.77, -0.317], [3.077, 7.105, -0.317], [-1.538, 4.441, -0.317], [0.0, 7.105, -0.317], [3.077, 10.658, 0.307], [-1.538, 7.993, 0.307], [0.0, 10.658, 0.307], [4.615, 7.993, 0.307], [0.0, 5.329, 0.307], [1.538, 7.993, 0.307], [0.0, 0.0, 0.307], [1.538, 2.664, 0.307], [3.077, 5.329, 0.307], [3.077, 10.658, 2.2], [-1.538, 7.993, 2.2], [0.0, 10.658, 2.2], [4.615, 7.993, 2.2], [0.0, 5.329, 2.2], [1.538, 7.993, 2.2], [0.0, 0.0, 2.2], [1.538, 2.664, 2.2], [3.077, 5.329, 2.2], [4.615, 4.441, 2.831], [0.0, 1.776, 2.831], [1.538, 4.441, 2.831], [1.538, 9.77, 2.831], [-3.077, 7.105, 2.831], [-1.538, 9.77, 2.831], [3.077, 7.105, 2.831], [-1.538, 4.441, 2.831], [0.0, 7.105, 2.831], [4.629, 4.443, 4.736], [0.0, 1.757, 4.735], [1.55, 4.435, 4.71], [1.554, 9.771, 4.723], [-3.071, 7.102, 4.733], [-1.541, 9.762, 4.716], [3.094, 7.096, 4.735], [-1.534, 4.442, 4.727], [0.002, 7.089, 4.725], [1.556, 11.539, 5.357], [-3.067, 8.872, 5.364], [3.085, 3.547, 5.329], [3.095, 8.876, 5.364], [-1.541, 6.212, 5.398], [0.009, 8.87, 5.303], [4.615, 6.213, 5.404], [0.009, 3.547, 5.32], [1.55, 6.207, 5.34], [0.024, 8.877, 7.159], [0.016, 3.531, 7.186], [1.568, 6.19, 7.224], [3.125, 8.865, 7.261], [3.089, 3.532, 7.208], [-3.113, 8.842, 7.284], [-1.539, 6.208, 7.325], [1.548, 11.587, 7.27], [4.663, 6.18, 7.366], [0.026, 5.312, 7.826], [0.012, 10.637, 7.777], [1.559, 7.969, 7.804], [1.553, 2.653, 7.811], [-1.495, 8.014, 7.878], [6.174, 5.304, 7.948], [3.063, 5.275, 7.912], [-1.482, 2.682, 7.929], [3.067, 10.626, 7.945], [0.23, 5.063, 9.656], [1.463, 8.23, 9.646], [-1.27, 8.44, 9.693], [0.123, 10.509, 9.656], [1.425, 2.693, 9.693], [-1.055, 2.859, 9.827], [2.782, 4.988, 9.818], [2.545, 10.372, 9.776], [5.883, 5.196, 10.78], [0.033, 7.034, 11.098], [-2.76, 5.492, 11.941], [-1.624, 9.935, 12.136], [3.152, 7.495, 12.29], [1.304, 10.042, 12.653], [0.233, 4.513, 12.607], [3.351, 4.586, 13.513], [0.19, 1.63, 13.554], [0.218, 11.026, 14.433], [-2.824, 8.18, 14.402], [3.193, 10.637, 15.07], [0.118, 8.014, 15.046], [2.153, 5.769, 15.052], [-0.924, 3.034, 15.036], [3.114, 7.724, 15.91], [0.021, 5.06, 15.866], [2.119, 2.825, 15.973], [5.2, 5.498, 16.038], [0.55, 10.533, 16.739], [-2.533, 7.881, 16.738], [2.012, 8.902, 17.537], [-1.06, 6.234, 17.533], [-1.107, 3.301, 18.306], [1.967, 5.973, 18.304], [4.033, 3.735, 18.328], [0.963, 1.067, 18.351], [5.004, 5.684, 19.168], [1.926, 3.031, 19.139], [-0.626, 8.782, 19.161], [2.456, 11.444, 19.15], [2.398, 8.521, 19.927], [-0.675, 5.856, 19.918], [3.856, 6.898, 20.727], [0.805, 4.228, 20.743], [0.756, 1.29, 21.5], [3.819, 3.948, 21.494], [1.263, 9.711, 21.524], [-1.779, 7.025, 21.567], [2.24, 11.653, 22.379], [-0.827, 9.0, 22.413], [1.207, 6.786, 22.389], [-1.867, 4.129, 22.347]]}}], "notes_on_the_results": {"notes": ["the search could add or remove atoms at the chemical potentials given, as if from a reservoir, and the interface energy includes what that gained; had the two crystals been their only source, with pure elements left over, the same cells would give 2.24 J/m², or less if those elements reacted in turn", "the learned potential has this contact's own cell up to 5% from r²SCAN's, so its choice of cells is less sure", "the learned potential has no spin; in r²SCAN the moments were started parallel, and some may have turned over; no other start was tried, though another order may lie lower, and the real crystal may be antiferromagnetic or nonmagnetic"]}, "run_times": ["structure search with the learned potential PET-MAD (207 atoms): 692 s on 16 vCPUs (Intel Xeon).", "r²SCAN relaxation in our DFT code (207 atoms): 2,995 s on 16 vCPUs (Intel Xeon).", "r²SCAN single point in our DFT code (207 atoms): 9,507 s on 16 vCPUs (AMD EPYC).", "r²SCAN relaxation of the bulk contact, strained and unstrained, in our DFT code (6 atoms): 533 s on 4 vCPUs (Intel Xeon)."]}